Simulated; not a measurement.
{"formula": "NaBH4", "space_group": "P4_2/nmc", "property": "point defect", "of": {"defect": "B vacancy"}, "method": {"name": "r²SCAN supercell at one k-point, searched from several starting structures in PBEsol, corrected for its size, and set against HSE06's band edges", "program": "VASP 6.6.1, with our DFT code for the band edges and the permittivity, and pydefect 0.10.1 for the correction"}, "notes": ["Charges from +1 to −3 were calculated, in a supercell of 96 atoms whose images lie 10.4 Å apart. There, at one mean-value k-point, away from Γ, VASP relaxed 26 defect structures with PBEsol, and then, with r²SCAN, the best at each charge that the defect held. A relaxation stops, often at its first step in the second functional, once it is predicted to gain under 4 meV more in the first or 8 meV in the second, and that gain is counted. One that runs out of steps may have up to 50 meV left. The size correction (after Kumagai and Oba) uses a static permittivity of 4.9 to 7.6 by axis.", "Only the nearest neighbours are listed, so longer bonds may be left out.", "The remaining notes are on the crystal's structure and ground state.", "The gap in r²SCAN is typically 20 to 30% too narrow, by our tests."], "caution": "Some of these results are doubtful; see the notes after them.", "values": {"stable_charges": null, "transition_levels": null, "formation_energy_with_fermi_level_at_valence_band_top_eV": null, "formation_energy_with_fermi_level_in_mid_gap_eV": null}, "structure": {"origin_choice": 2, "cell": {"a": 4.294, "c": 5.802}, "sites": [["Na", "2a", 0.75, 0.25, 0.75], ["B", "2b", 0.75, 0.25, 0.25], ["H", "8g", 0.25, 0.5175, 0.6295]], "relaxed_in": "r²SCAN", "starting_structure": "a calculated one from the Materials Project"}, "ground_state": {"method": "r²SCAN", "program": "our DFT code", "energy_above_hull_meV_per_atom": 0, "magnetic_order": "none"}, "notes_on_the_results": {"notes": ["The band edges are HSE06's, by our DFT code, 7.6 eV apart. Aligned by the mean electrostatic potential, HSE06's valence-band top lies 0.55 eV below r²SCAN's, and its conduction-band bottom 0.25 eV above r²SCAN's, whose gap is 6.82 eV with the supercell's settings. Unless it is said below, a deep level stays put while those edges move, so its depth changes by that edge's shift.", "The defect's levels aren't settled, since at a charge of −3 the whole cell rearranged. Started from the same rearrangement, the perfect supercell gains nothing that matters in PBEsol, so the rearrangement is the defect's own, and reaches too far for this cell.", "The study goes on without counting those runs of the defect, so none of the numbers below is settled. That leaves no calculated state at a charge of −3, though one there may be stable. It may lie far lower, so any formation energy below may be far too high, and any charge beyond those that were calculated is a guess. As the Fermi level rises through the gap, the defect's charge goes from +1 to −1. (+1/−1) lies 5.27 eV above the valence-band top and 2.35 eV below the conduction-band bottom. It takes more than one electron at once (negative U), and there the charge 0 lies 0.54 eV higher.", "At a charge of −1, one H atom nearby moves 2.1 Å, into the empty site, and then has 1 H at 0.76 Å, while 2 other H atoms move 1.2 to 1.7 Å. At a charge of +1, one H atom nearby moves 1.7 Å, into the empty site, and then has 1 H at 0.75 Å, while one other H atom moves 1.4 Å, and 4 atoms have between them formed 2 H–H bonds of 0.75 Å.", "Formation energy, not settled: 1.36 eV with the Fermi level in mid-gap (−2.45 eV at the valence-band top and 0.47 eV at the conduction-band bottom), with a chemical potential, counted from the element at 0 K, of −0.29 eV for B, in equilibrium with solid NaH from the Materials Project and solid Na₂B₁₂H₁₂ from the Materials Project. By these energies the crystal can't form from H₂ at 1000 K and 1 bar (−0.71 eV for H), so the growth that needs the least of that gas is taken, whether or not it is the best. Where the energy is below zero, the defect would form until it had moved the Fermi level.", "At a charge of −3 at least one starting structure didn't settle, or rearranged the whole cell, and is left out. At a charge of −1 or above, the vacancy's holes can bond the anions around it in many ways. So further starting structures brought those anions together, or moved one towards the empty site. The most promising new structures, if any, were also relaxed in r²SCAN, and count where it finds them clearly lower. A still lower one isn't ruled out.", "These further numbers aren't settled. A state at a charge of −3 isn't counted, since the whole cell rearranged. If it is counted, then by r²SCAN's own states, at +1, 0, −1, −2 and −3, (−1/−3) lies 1.09 eV below the conduction-band bottom."], "on_the_method": {"known_error": "This sort of defect wasn't checked systematically, but donors' levels deeper than 0.1 eV were 0.4 eV from measured ones on average, and anion vacancies' 0.6 eV; formation energies were 0.5 eV off for Schottky and Frenkel pairs, nearly all in halides, and a like calculation of neutral oxygen vacancies was 0.8 eV off."}}, "run_times": {"this_property": ["Our DFT code, r²SCAN single point, 2 runs (12 atoms): 5 s (96 k-points) and 5 s (360 k-points) on 4 vCPUs (Intel Xeon).", "Our DFT code, HSE06 single point with band energies (12 atoms, 54 k-points, bands at 4 k-points): 10 s on 16 vCPUs (AMD EPYC).", "Our DFT code, r²SCAN single point with band energies (12 atoms, 245 k-points, bands at 4 k-points): 4 s on 4 vCPUs (AMD EPYC).", "Our DFT code, r²SCAN DFPT Γ-point phonons, permittivity and Born charges with their ground state (12 atoms, 96 k-points, further k-points of its own for the field's response): 17 s on 4 vCPUs (Intel Xeon Platinum 8488C).", "pydefect, finite-size charge corrections, 26 runs: 1 to 3 s each on 4 vCPUs, summing to 62 s.", "Its runs, timed or not, include those on the perfect crystal, and any on an element, but not those behind its hull of competing phases."]}}